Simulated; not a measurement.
{"material": "amorphous Si₆₆Al₃₄ oxynitride with 40% N", "nominal_atomic_percent": {"Al": 13.47, "N": 24.16, "O": 36.24, "Si": 26.14}, "how_its_cells_were_made": "The learned potential PET-MAD-S 1.6 cooled 6 melts of about 98 atoms (starting temperature 3800 to 4100 K) at 83 to 91 K/ps, with its pressure corrected to DFT's, to 45% of their starting temperature, and then to 300 K in a few ps. VASP, in r²SCAN+rVV10 without spin, then relaxed each glass's atoms and volume at 0 K. Springs kept the hot anions from pairing. So fast a quench leaves more disorder than a real glass has, and the composition may really crystallise or unmix.", "cell": "Number 1 of 6. One cell's values scatter about the glass's.", "atoms_in_the_cell": {"Al": 13, "N": 23, "O": 35, "Si": 25}, "structure": {"method": "A learned potential's quench, last relaxed in r²SCAN+rVV10 by our DFT code.", "cubic_cell_side_angstrom": 10.346, "positions_angstrom": {"Al": [[6.11, 4.27, 5.36], [0.79, 7.43, 0.91], [0.16, 4.94, 6.02], [9.43, 6.96, 7.74], [4.49, 7.8, 3.49], [4.04, 4.62, 2.53], [9.05, 9.9, 6.49], [8.72, 6.82, 2.01], [1.19, 9.04, 7.34], [3.42, 1.15, 6.6], [4.0, 1.12, 0.11], [3.56, 2.57, 4.34], [3.88, 9.0, 8.19]], "N": [[5.67, 3.68, 2.17], [2.07, 5.0, 6.18], [0.08, 4.55, 4.25], [2.89, 4.91, 8.78], [8.55, 3.94, 2.21], [7.15, 6.07, 1.6], [9.7, 8.85, 8.15], [5.63, 0.87, 1.07], [7.9, 7.0, 8.75], [4.28, 6.92, 5.11], [5.86, 9.04, 3.62], [8.86, 8.01, 3.54], [7.62, 9.93, 9.67], [0.43, 3.13, 1.97], [5.06, 0.44, 5.84], [7.99, 10.21, 4.97], [4.39, 4.2, 4.7], [9.01, 0.29, 2.24], [4.6, 2.84, 9.82], [0.11, 5.88, 1.78], [0.25, 9.17, 5.74], [9.31, 8.12, 0.71], [1.03, 8.79, 2.1]], "O": [[9.64, 6.61, 6.0], [0.96, 7.07, 4.15], [3.24, 4.85, 1.0], [9.42, 2.07, 4.3], [2.57, 1.47, 5.15], [3.08, 10.13, 0.88], [7.05, 5.05, 4.14], [5.17, 8.16, 7.45], [4.76, 10.01, 9.37], [4.68, 1.4, 3.41], [3.44, 9.38, 3.49], [1.7, 0.96, 2.65], [5.44, 6.34, 9.77], [7.39, 2.22, 9.76], [2.61, 5.55, 3.47], [5.83, 1.79, 7.89], [4.65, 6.64, 2.15], [9.5, 4.09, 7.21], [3.64, 2.82, 7.13], [6.05, 8.44, 0.79], [7.11, 1.73, 3.27], [6.73, 4.35, 8.75], [9.87, 4.1, 9.87], [6.99, 7.75, 5.6], [7.89, 0.73, 7.29], [2.96, 3.13, 2.8], [6.01, 5.79, 6.94], [1.28, 3.0, 8.01], [2.12, 7.12, 10.27], [2.45, 2.38, 0.35], [2.48, 7.78, 7.9], [2.64, 10.18, 7.56], [6.77, 2.74, 5.77], [0.51, 6.2, 8.37], [9.64, 1.68, 8.77]], "Si": [[10.1, 7.82, 4.87], [0.93, 5.66, 3.34], [6.55, 5.94, 8.61], [10.1, 3.25, 8.46], [4.84, 10.29, 4.19], [2.04, 6.42, 8.83], [8.15, 1.05, 8.96], [9.85, 4.25, 1.12], [8.44, 0.91, 3.65], [2.52, 3.92, 7.43], [6.08, 9.92, 0.13], [5.8, 6.85, 0.95], [9.73, 3.32, 3.35], [3.36, 3.89, 10.11], [5.88, 1.98, 2.29], [2.31, 9.87, 2.25], [7.04, 4.63, 2.55], [3.3, 5.47, 5.06], [8.56, 8.49, 9.5], [9.72, 9.22, 2.11], [6.07, 2.9, 9.06], [5.55, 7.24, 6.21], [7.37, 8.75, 4.35], [1.86, 2.36, 1.89], [6.43, 1.33, 6.46]]}}, "density": {"method": "The volume that VASP's r²SCAN+rVV10 gave after the learned potential's quench.", "known_error": "It was 4% from the measured density (root mean square) in 45 oxide glasses and dense films.", "g_per_cm3": 2.9}, "thermal_conductivity": {"method": "Calculated by the harmonic theory of Allen and Feldman, in r²SCAN+rVV10 without spin, by our plane-wave PAW DFT code. That relaxed the cell's atoms again at its volume, to 0.003 eV/Å, and found its force constants by perturbation theory, at 500 eV and Γ. They were interpolated to 4×4×4 wavevectors, with the long-ranged forces of the Born charges. A mode's diffusivity sums its couplings to the others by the heat flux, and we gave that sum's delta function a Gaussian's standard deviation of 1.7 meV, which is four spacings of the lower half of the modes. The modes have Bose–Einstein statistics, and the structure is frozen at every temperature. Anharmonicity, the long free paths of sound waves, any electrons' heat and a film's interfaces are left out.", "known_error": "It usually reads low, and it failed its check on films. For about 55 bulk oxide glasses at room temperature, it gave a median 0.8 of the measured value, and 0.65 to 1.1 for eight in ten. About a quarter of those were measured as diffusivities, which we multiplied by our own heat capacities. For 19 oxide and nitride films the median was 0.8 too, but that range was 0.5 to 1.6, and it predicted the changes between one laboratory's films no better than assuming none. In–Zn and In–Ga–Zn oxides read 0.45 to 0.75, and no oxide of Hf or Zr could be checked. Other temperatures are nearly unchecked, and the cold values can be much lower still, as Si₃N₄'s was at 100 K.", "at_300_k_w_per_m_k": 1.18, "along_x_y_and_z_at_300_k_w_per_m_k": [1.1, 1.32, 1.13], "by_temperature_w_per_m_k": {"100 K": 0.469, "150 K": 0.728, "200 K": 0.925, "250 K": 1.07, "300 K": 1.18, "400 K": 1.33, "500 K": 1.42, "600 K": 1.48}}, "dielectric_response": {"method": "Perturbation theory in r²SCAN+rVV10 by our DFT code, on a shifted 2×2×2 mesh, with the ions' part from the harmonic modes at Γ. One soft mode can dominate that part in a cell.", "known_error": "These weren't themselves checked against measurements. In 356 oxide cells both constants were a median 2% above those of a method in VASP, whose static constant erred by about 25% against measured oxides. That one was 1.6 to 1.8 times too high for five of nine films with much La or Zr, and only 0.4 to 0.6 of the four highest measured constants, those of Nb₂O₅, SrTa₂O₆, LaLuO₃ and a bismuth borate.", "electronic_dielectric_constant": 3.18, "static_dielectric_constant": 7.51, "mean_born_charges_e": {"Al": 2.72, "N": -2.2, "O": -1.88, "Si": 3.24}}, "run_times": ["r²SCAN+rVV10 relaxation, perturbation theory with a field and Allen–Feldman sums in our DFT code (96 atoms): 346 s on 16 vCPUs (AMD EPYC)."]}